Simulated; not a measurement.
{"formula": "InMoO4", "space_group": "P2_1/c", "property": "surface energy and band edges", "of": {"face": "(1 0 2)", "termination": "O, with InO at 0.39 Å beneath it as cut"}, "method": {"name": "r²SCAN+U (U = 2.7 eV on Mo) on a slab", "program": "dft"}, "notes": ["The cut parts a slightly buckled plane of atoms, and a face that ends in the whole plane can have very different values.", "The cut breaks 12.7 In–O (2.10 to 2.37 Å) and 8.5 Mo–O (2.11 to 2.17 Å) bonds per nm², for the two new faces together.", "In the slab, the orbitals that have a U started from the crystal's own filling. The free atoms were slightly shaken. The outer ions' other fillings weren't searched, and one may lie lower.", "The slab is bare and stoichiometric. A learned potential (PET-OMat) chose its cut and starting positions, from which r²SCAN+U relaxed it.", "The remaining notes are on the crystal's structure and ground state.", "The gap in r²SCAN+U may be too narrow, but a U on Mo or W can also open a gap in a crystal that is really a metal.", "r²SCAN+U can choose the wrong magnetic order, or give one to a crystal that really has none.", "A U can give moments to a compound with one d electron that really has none, as it does the metal SrVO₃, and VO₂, whose ions really pair."], "caution": "Some of these results are doubtful; see the notes after them.", "structure": {"cell": {"a": 7.453, "b": 5.256, "c": 7.497, "beta": 101.06}, "sites": [["In", "4e", 0.1613, 0.2385, 0.3469], ["Mo", "4e", 0.3291, 0.748, 0.6679], ["O", "4e", 0.1026, 0.5738, 0.1884], ["O", "4e", 0.1954, 0.0547, 0.091], ["O", "4e", 0.3103, 0.6071, 0.9275], ["O", "4e", 0.4429, 0.1006, 0.7916]], "relaxed_in": "r²SCAN+U (U = 2.7 eV on Mo)", "starting_structure": "a calculated one from the Alexandria database", "slab": {"atoms": 96, "thickness_A": 12.2, "surface_cell": {"a": 5.26, "b": 17.92, "gamma": 90.0}}}, "values": {"surface_energy_J_per_m2": null, "ionisation_energy_eV": null, "electron_affinity_eV": null}, "ground_state": {"method": "r²SCAN+U", "program": "dft", "energy_above_hull_meV_per_atom": 26, "magnetic_order": "ferromagnetic"}, "notes_on_the_results": {"notes": ["The slab, or the cell that it's set against, may not have kept the crystal's state of spins and orbitals. So its figures are unreliable, and none is given as a value.", "The remaining notes are on the crystal's structure and ground state.", "Another structure of this formula, one from Alexandria in space group Cmmm, lies 18 meV per atom below the crystal."], "on_the_method": {"known_error": "None applies, since it gives no value."}}, "run_times": {"this_property": ["The learned potential PET-OMat, first guess at the structure, which DFT may not use (24 atoms): 9 s on 4 vCPUs (AMD EPYC).", "The learned potential PET-OMat, screening and relaxations of candidate slabs, 4 runs: from 3.0 min (at most 96 atoms, 1 face) to 13 min (at most 96 atoms, 14 faces) on 16 vCPUs (AMD EPYC), summing to 27 min.", "r²SCAN+U relaxation in a fixed cell, 8 runs (spin-polarised): from 33 s (24 atoms, 64 k-points, 6 steps) to 2.9 min (96 atoms, 4 k-points, cell with vacuum, 8 steps) on 16 vCPUs (AMD EPYC), summing to 14 min.", "r²SCAN+U single point, 10 runs (spin-polarised): from 8 s (24 atoms, 48 k-points) to 2.1 min (96 atoms, 8 k-points, cell with vacuum) on 16 vCPUs (AMD EPYC), summing to 6.8 min.", "r²SCAN+U single point with band energies, 2 runs (72 atoms, 12 k-points, bands at 29 k-points, spin-polarised, cell with vacuum): 2.2 to 3.0 min each on 16 vCPUs (AMD EPYC).", "r²SCAN+U single point with band energies (24 atoms, 24 k-points, bands at 1 k-point, spin-polarised): 25 s on 4 vCPUs (Intel Xeon).", "HSE06 single point with band energies, 2 runs (24 atoms, 24 k-points, bands at 4 k-points, spin-polarised): 55 to 68 s each on 16 vCPUs (AMD EPYC).", "PBEsol+U single point, 2 runs (24 atoms, 12 k-points, spin-polarised): 10 s each on 4 vCPUs (AMD EPYC).", "PBEsol+U search for the lowest filling of the orbitals (24 atoms, 12 k-points, spin-polarised, light settings): 1.8 min on 4 vCPUs (AMD EPYC).", "HSE06 single point, 2 runs (48 atoms, 6 k-points, spin-polarised, cell with vacuum): 30 to 33 min each on 16 vCPUs (AMD EPYC).", "Together these used 32 vCPU-hours.", "These runs were for 3 cuts of its faces together."]}}